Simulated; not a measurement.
{"formula": "CdTe", "space_group": "F-43m", "property": "the elastic constants, and the bulk, shear and Young's moduli", "method": {"name": "small strains, starting from the crystal as relaxed in optB86b-vdW", "program": "VASP 6.6.1", "run_in": "optB86b-vdW", "as_run": ["VASP strained the relaxed crystal, in optB86b-vdW."], "in_general": "The cell is strained slightly along each independent direction, its atoms are relaxed, and the elastic constants are read from the stresses, in the ground state's own method and magnetic order. The moduli are Hill's means for a dense polycrystal at 0 K. They say how a perfect crystal gives at first, and nothing of when it yields or breaks. Our DFT code, VASP or ABINIT gives the forces and stresses, and our own scripts fit the constants to them. Outside our DFT code they also relax the atoms, and they correct VASP's stress for its cutoff."}, "notes": ["VASP strained the relaxed crystal, in optB86b-vdW."], "structure": {"cell": {"a": 6.546}, "sites": [["Cd", "4a", 0, 0, 0], ["Te", "4c", 0.25, 0.25, 0.25]], "relaxed_in": "optB86b-vdW", "starting_structure": "a measured one from the Crystallography Open Database"}, "values": {"bulk_modulus_in_GPa": 39, "shear_modulus_in_GPa": 13, "Young's_modulus_in_GPa": 34}, "notes_on_the_results": {"notes": ["Elastic constants in GPa (atoms relaxed under strains of about 1%): C₁₁ = 48.9, C₁₂ = 34.0, C₄₄ = 18.1.", "A polycrystal, by Hill's mean: bulk modulus 38.9 GPa, shear modulus 12.7 GPa, Young's modulus 34.3 GPa, Poisson's ratio 0.35."]}, "run_times": {"this_calculation": ["The learned potential PET-OMat, finite-difference Hessian to precondition DFT's relaxation, 2 runs (2 atoms): 7 to 8 s each on 4 vCPUs (AMD EPYC).", "VASP, optB86b-vdW relaxation in a fixed cell for the elastic constants, 2 runs (2 atoms, 9×9×9 k-mesh, 2 steps): 46 to 50 s each on 16 vCPUs.", "Together these used 27 vCPU-minutes."]}}